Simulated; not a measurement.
{"formula": "BaBiO3", "space_group": "C2/m", "property": "band gap under pressure", "method": {"name": "r²SCAN, from cells of slightly less and more volume with the shape and atoms relaxed, at 0 K", "program": "dft", "known_error": "In our tests of r²SCAN on nine mostly stiff crystals without moments, the gap's dE/d ln V was on average 1.0 eV from the measured one and its dE/dP 7 meV per GPa, though a soft crystal's error per GPa can be many times that."}, "notes": ["The slopes leave out spin–orbit coupling, which can change them."], "caution": "Some of these results are doubtful; see the notes after them.", "values": {"gap_slope_with_pressure_meV_per_GPa": 2.0, "gap_slope_with_log_volume_eV": -0.24, "least_direct_gap_slope_with_log_volume_eV": -1.31, "hydrostatic_bulk_modulus_GPa": 118}, "measured": ["Measured: bulk modulus 157 GPa (high-pressure X-ray diffraction)."], "structure": {"cell": {"a": 10.641, "b": 6.15, "c": 6.207, "beta": 125.33}, "sites": [["Ba", "4i", 0.2489, 0, 0.7425], ["Bi", "2a", 0, 0, 0], ["Bi", "2d", 0, 0.5, 0.5], ["O", "4i", 0.2606, 0, 0.1886], ["O", "8j", 0.0396, 0.2577, 0.3011]], "relaxed_in": "r²SCAN", "starting_structure": "a calculated one from the Open Quantum Materials Database"}, "ground_state": {"method": "r²SCAN", "program": "dft", "energy_above_hull_meV_per_atom": 0, "band_gap_eV": 0.29, "band_gap_with_spin_orbit_eV": 0.22, "magnetic_order": "none"}, "notes_on_the_results": {"notes": ["With 1% less and more volume (steps of 0.01 in ln V), and the shape and atoms relaxed, the pressure changes by +1.21 and −1.16 GPa, which is a bulk modulus of 118 GPa. Each 1% of volume changes a by 0.33%, b by 0.37% and c by 0.26%, and the angles too.", "The r²SCAN gap changes by +4 meV when squeezed and by −1 meV when stretched, so dE/d ln V is −0.24 eV and dE/dP is 2.0 meV per GPa. The two sides differ, so that slope is rough.", "The least direct gap changes by +14 meV when squeezed and by −12 meV when stretched, so its dE/d ln V is −1.31 eV and its dE/dP is 11.1 meV per GPa.", "A slope of under 1 eV in the volume is within the method's error, so even its sign is unsure.", "The remaining notes are on the crystal's structure and ground state.", "The crystal's relaxation began in space group P-1 with 10 atoms in the primitive cell, and ended within 0.03 Å of the higher symmetry of space group C2/m.", "In r²SCAN, a gap as narrow as this crystal's is often half the real one, or less."]}, "run_times": {"this_property": ["r²SCAN relaxation in a fixed cell, 11 runs (10 atoms, 6×6×6 k-mesh): from 16 s (1 step) to 25 s (6 steps) on 16 vCPUs (AMD EPYC), summing to 3.9 min.", "r²SCAN single point with band energies, 3 runs (10 atoms, 5×5×5 k-mesh, bands at 424 k-points): 11 to 13 s each on 16 vCPUs (AMD EPYC), summing to 36 s.", "Together these used 71 vCPU-minutes."]}}